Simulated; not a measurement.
{"property": "local vibrational modes of a defect", "host": "bulk hexagonal BN", "formula": "BN", "defect": "Al on a site of B paired with C on a site of B", "symbol": "Al_B–C_B", "charge": "-1", "space_group_of_the_host": "P6_3/mmc", "series": ["Local modes of C on a site of B paired with another defect, in bulk hexagonal BN", "Local modes of Al_B–C_B in bulk hexagonal BN, by charge", "Local modes of Al_B–C_B(-1) across hosts"], "method": "Every value is calculated by DFT, and not measured, in the plane-wave PAW program VASP 6.6.1, and is in the meta-GGA r²SCAN unless it's under another method's name. The cell has 96 sites, on the measured lattice (Wyckoff, Crystal Structures, volume 1, 1963), with one mean-value k-point, a cutoff of 500 eV and the PAW files Al, B_GW, C_GW_new and N_GW_new. Its charge has a uniform background, and its forces no correction for that. Each run began with a rough one in PBEsol, from neutral atoms, whose mismatch in charge can set off a BRMIX warning there. The form and spin that it starts from were the lowest at this charge in HSE06, in a search of many sites, shapes and spins in our DFT code, on an earlier build, in which this charge is stable for some Fermi levels. That leaves out states whose carrier spreads into the host's bands. Such a search misses a lower form in about 4% of cases. r²SCAN relaxed that start, and moved the light atom (C#1) by ±0.02 Å along three axes. The other force constants began as the perfect supercell's in r²SCAN, with guessed springs for new bonds. Those that a local mode needs were then calculated, by further moves along it, until at least 95% of it lay along calculated moves. That analysis is by our own code. To compare methods, the screened hybrid HSE06 and the GGAs PBEsol and RPBE were each set to relax the defect in that cell, and to move it there along the highest of those modes, up to three (only the highest of a degenerate set), allowing for a small change in their shape. All keep that one lattice. Each method's own would change its values. There is no dispersion term, spin–orbit coupling, temperature or zero-point expansion of the lattice.", "lab_check": "For modes of heavier atoms, r²SCAN passed a check against 45 measured lines in semiconductors, with none in an oxide. It found no mode for one. Its harmonic values of the rest were 2.0% off on average and 9% at worst, and its changes between defects in one host were 8% off, with the right sign in 269 of the 270 that were over 3%. HSE06 was about 2% off, and PBEsol and RPBE 3 to 4% too low. Over both H and heavier atoms, 45 isotope shifts were 4.6% off. Most of the measured lines were read in abstracts, reviews and tables, and no mode in a gap of the host's bands was among them.", "known_error": "In 95 defects in oxides, nitrides and other crystals with wide gaps, a cell of about twice this size changed local modes by 0.5% on average and 2.6% at most, but for one that relaxed otherwise. A 2×2×2 k-mesh changed those of about 120 defects by 0.2% on average and 3% at most. Harder PAW files at 950 eV changed 115 defects' modes by 0.5% on average and 7% at most. Moving every atom changed three defects' by at most 0.2%. A mode near a band's edge can count as local in one cell and not in another, and one can be missed if it's weakly localised, above all in a gap, or if it lies mostly on a displaced neighbour. Under 1,000 cm⁻¹ HSE06's values, which come from its forces, are now and then rough. ", "definitions": "A local mode here lies outside the perfect crystal's phonon bands (over 1% above their top, or in a gap and 2.5% clear of them), and has at least 30% of its kinetic energy on the light atoms and their neighbours. The defect's other atoms may have modes of their own, which are given apart, and only where they were calculated and lie over 2% above the bands. The point group is that of the atoms within about 3 Å of the defect, to 0.05 Å. Modes that it makes degenerate are given as one, at their mean, since the cell's shape and its k-points can split them, and can lower the point group too. Wavenumbers are harmonic unless they're called anharmonic, and are for each element's commonest isotope. Whether a mode shows in infrared absorption or Raman scattering isn't calculated. A light atom's force constants and own wavenumbers are with every other atom held, along its three principal axes, and aren't lines of a spectrum. Its quartiles are those of the wavenumbers among which its kinetic energy along that axis is shared once all atoms move. Inside the host's bands these are rough, since they rest mostly on the perfect crystal's force constants, and are no sharp lines. A small v is a vacancy.", "notes": ["The defect's name may not fit its relaxed structure. The values are those of the structure that is given."], "structure_in_r²SCAN": {"shape": "One Al lies between the sites, with 3 N at 1.80 to 1.86 Å and 1 B at 2.15 Å. One C lies 0.58 Å from a 3-fold site of B, with 3 N at 1.31 to 1.41 Å. One N lies 0.50 Å from a 3-fold site of N, with 3 B at 1.43 to 1.46 Å. One B lies 0.47 Å from a 3-fold site of B, with 3 N at 1.43 to 1.45 Å. One N lies 0.49 Å from a 3-fold site of N, with 3 B at 1.44 to 1.46 Å. One B lies 0.49 Å from a 3-fold site of B, with 3 N at 1.44 to 1.45 Å. One N lies 0.50 Å from a 3-fold site of N, with 3 B at 1.45 to 1.48 Å. One N lies 0.54 Å from a 3-fold site of N, with 1 C at 1.41 Å and 2 B at 1.46 to 1.53 Å. One B lies 0.50 Å from a 3-fold site of B, with 3 N at 1.43 to 1.44 Å. One B lies 0.49 Å from a 3-fold site of B, with 3 N at 1.43 to 1.45 Å. One B lies 0.50 Å from a 3-fold site of B, with 3 N at 1.43 to 1.47 Å. One N lies 0.49 Å from a 3-fold site of N, with 3 B at 1.43 to 1.45 Å. One B lies 0.50 Å from a 3-fold site of B, with 3 N at 1.43 to 1.45 Å. One B lies 0.48 Å from a 3-fold site of B, with 3 N at 1.40 to 1.47 Å. One N lies 0.52 Å from a 3-fold site of N, with 2 B at 1.39 to 1.41 Å and 1 Al at 1.81 Å. One N lies 0.48 Å from a 3-fold site of N, with 3 B at 1.44 to 1.45 Å. One B lies 0.56 Å from a 3-fold site of B, with 3 N at 1.43 to 1.47 Å. One N lies 0.48 Å from a 3-fold site of N, with 3 B at 1.44 to 1.45 Å. One B lies 0.47 Å from a 3-fold site of B, with 3 N at 1.43 to 1.45 Å. One B lies 0.50 Å from a 3-fold site of B, with 3 N at 1.44 to 1.46 Å. One B lies 0.50 Å from a 3-fold site of B, with 3 N at 1.43 to 1.45 Å. One B lies 0.48 Å from a 3-fold site of B, with 3 N at 1.44 to 1.45 Å. One N lies 0.48 Å from a 3-fold site of N, with 3 B at 1.44 to 1.45 Å. One B lies 0.49 Å from a 3-fold site of B, with 3 N at 1.44 to 1.45 Å. A 3-fold site of B is empty, 1.14 Å from the Al, 3.01 Å from the C and 3.80 Å from the N.", "point_group": "C1", "atoms_Å": {"C#1": "0.000 0.000 0.000", "N#2": "1.113 -0.694 0.054", "N#3": "-1.211 -0.664 -0.063", "N#4": "0.040 1.402 -0.105", "Al#5": "2.424 -0.074 -1.111"}, "largest_force_left_eV/Å": 0.006}, "electrons_in_r²SCAN": {"net_spin_μB": 0, "least_gap_within_one_spin_at_the_k_point_eV": 1.14, "energies_of_other_net_spins_above_it_unrelaxed_eV": {"2 μB": 1.14}}, "top_of_the_host's_phonon_bands_in_r²SCAN": "1541 cm⁻¹, from the force constants of a perfect cell of 168 sites. Those lack the long-range field of the longest longitudinal optical waves, which may lie higher, or in a gap. Without that field a gap among the optical bands can also close, and a mode in it then isn't listed.", "local_modes": [{"r²SCAN_wavenumber_cm⁻¹": 1558, "degeneracy": 1, "lies": "1% above the host's phonon bands, but so near them that the longest longitudinal optical waves, which the cell lacks, may reach it", "shares_of_its_kinetic_energy": {"C#1": 0.43, "N#2": 0.22, "N#3": 0.04}, "moves_for_a_longest_of_1": {"C#1": "-0.86 0.52 -0.04", "N#2": "0.50 -0.42 0.02", "N#3": "0.22 -0.16 0.02", "N#4": "0.16 -0.06 0.00"}, "changes_of_bonds_with_those_moves": {"C#1–N#2": 1.65, "C#1–N#3": -0.62, "C#1–N#4": -0.55}, "direction_of_C#1's_move": "88° from the c axis", "isotopes_in_r²SCAN": [{"change": "¹³C in place of ¹²C at C#1", "no_value": "It then mixes with other modes, or no longer counts as local."}, {"change": "¹⁵N in place of ¹⁴N at N#2", "no_value": "It then mixes with other modes, or no longer counts as local."}], "by_method_cm⁻¹": {"r²SCAN": 1558, "HSE06": 1591, "PBEsol": 1541, "RPBE": 1540}, "methods'_range_as_%_of_their_mean": 3.3}], "light_atoms_in_r²SCAN": [{"atom": "C#1", "neighbours_Å": {"N#2": 1.313, "N#3": 1.383, "N#4": 1.407}, "principal_axes": [{"axis": "-0.88 0.47 -0.02", "force_constant_eV/Å²": 72.0, "own_wavenumber_cm⁻¹": 1277, "quartiles_cm⁻¹": [730, 1440, 1560]}, {"axis": "0.47 0.88 -0.04", "force_constant_eV/Å²": 55.8, "own_wavenumber_cm⁻¹": 1125, "quartiles_cm⁻¹": [690, 1240, 1340]}, {"axis": "0.00 0.04 1.00", "force_constant_eV/Å²": 18.5, "own_wavenumber_cm⁻¹": 647, "quartiles_cm⁻¹": [610, 690, 760]}]}], "bonds_by_method_Å": {"C#1–N#2": {"r²SCAN": 1.313, "HSE06": 1.308, "PBEsol": 1.318, "RPBE": 1.319}}, "host_crystal": {"primitive_cell_Å": ["2.5040 0.0000 0.0000", "-1.2520 2.1685 0.0000", "0.0000 0.0000 6.6610"], "supercell_matrices": {"96 sites": [[3, 0, 1], [-3, 0, 1], [-2, -4, -1]]}}, "run_times": ["r²SCAN relaxation, force constants and local modes, in VASP, in the small cell (96 atoms): 1,270 s on 16 vCPUs (AMD EPYC).", "HSE06 relaxation and displacements, in VASP, in the small cell (96 atoms): 1,917 s on 16 vCPUs (AMD EPYC).", "PBEsol relaxation and displacements, in VASP, in the small cell (96 atoms): 342 s on 16 vCPUs (AMD EPYC).", "RPBE relaxation and displacements, in VASP, in the small cell (96 atoms): 299 s on 16 vCPUs (AMD EPYC).", "r²SCAN single point at another spin, in VASP, in the small cell (96 atoms): 91 s on 16 vCPUs (AMD EPYC)."]}